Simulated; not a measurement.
{"material": "amorphous Al₀.₈La₀.₂O₁.₀₉N₀.₂₇ on 4H-SiC", "family": "amorphous insulators on GaN and silicon carbide", "design": {"channel": "4H-SiC", "host": "Al", "guest": "La", "share": 0.2, "nitrogen": 0.2}, "what": "one periodic stack of amorphous Al₀.₈La₀.₂O₁.₀₉N₀.₂₇ and 4H-SiC(0001), with two interfaces", "formula": "Al38La9C120H24N15O60Si120", "method": "Quenched from the melt with the learned potential PET-MAD, and partly relaxed in r²SCAN with the channel's inner planes held. The barriers use this stack's line-up, HSE06 edges for the channel, and dielectric-dependent PBE0 edges for the vibrating glass. The channel is two mirrored halves, whose backs are capped with hydrogen and face each other across a gap.", "check_against_measurements": {"summary": "Barriers for holes were compared with 18 photoemission values from three groups, mostly of simple oxides on GaN. A change of insulator within one group's values was 0.63 eV off, against 1.03 eV for predicting no change, but among the metal oxides alone it was hardly better than predicting no change. Barriers for electrons failed the same check (1.6 eV off, no better than no change), and oxynitrides, the interface's own dipole and the other properties are unchecked.", "properties": {"barrier for holes": {"bar": "missed, with an error in a change of 0.63 eV, where 0.5 was allowed and predicting no change gives 1.03", "least_change_taken_as_resolved": "0.65 eV"}}, "failed": {"barrier for electrons": "an error in a change of 1.63 eV, against a bar of 0.50 and 1.60 for predicting no change"}}, "known_limit": "Against 12 measured cases on GaN and SiC, ten of this method's conduction edges were within about 0.8 eV, as often high as low. MgO's was about 3 eV too low, and that of an oxide of Al and Ti 1.5 eV too high. So a change in the barrier for electrons between insulators was no better than predicting none.", "caveats": ["By our own rule, a cell is partly crystallised if its cations' strongest Bragg peak is over half a perfect crystal's. Glassy ones have 0.15 to 0.4 of it, and some lie between.", "The hybrid's gaps of these glasses can miss those of real films by about 2 eV either way. Silica's is 9.9 eV against a measured 8.9 (Afanas'ev and Stesmans, 2000), and MgO's barriers on GaN are 2.3 eV for holes and 0.1 for electrons, against a measured 1.2 and 2.8 (Supardan and colleagues, 2019)."], "against_photoemission": "This very pair wasn't compared. In the check's Al₂O₃ on 4H-SiC, the insulator's conduction edge over the channel's valence edge is 0.82 eV below one group's measured value, and the barrier for holes is 0.71 eV above one group's measured value. Nitrogen moves the valence edge, and this design may miss by another amount.", "quench_ps": 13.8, "partly_crystallised": false, "strongest_bragg_peak_of_the_cations": 0.168, "barriers_ev": {"electrons": 0.902, "holes": 1.259}, "r2scan_gap_at_one_k_point_ev": 2.146, "largest_force_left_ev_angstrom": 0.108, "structure_from_learned_potential": {"lattice_angstrom": [[9.228, 5.328, 0.0], [-9.228, 5.328, 0.0], [0.0, 0.0, 44.949]], "sites_fractional": [["Si", 0.0016, 0.5036, 0.6073], ["Si", 0.1682, 0.8343, 0.6079], ["Si", 0.0054, 0.0045, 0.6085], ["Si", 0.1714, 0.3362, 0.6104], ["Si", 0.3316, 0.6664, 0.6104], ["Si", 0.3348, 0.169, 0.6109], ["Si", 0.5045, 0.5017, 0.6101], ["Si", 0.6671, 0.831, 0.6103], ["Si", 0.5006, 0.0038, 0.6081], ["Si", 0.6646, 0.3344, 0.6087], ["Si", 0.8344, 0.6774, 0.612], ["Si", 0.8335, 0.1686, 0.6142], ["C", 0.1685, 0.6678, 0.5946], ["C", 0.3345, 0.0025, 0.5953], ["C", 0.1705, 0.1714, 0.5953], ["C", 0.3362, 0.5025, 0.5964], ["C", 0.5008, 0.8351, 0.5965], ["C", 0.5002, 0.3342, 0.5955], ["C", 0.6671, 0.6682, 0.5953], ["C", 0.8333, 0.0018, 0.5978], ["C", 0.6689, 0.169, 0.5959], ["C", 0.8323, 0.5038, 0.5967], ["C", 0.0022, 0.836, 0.595], ["C", 0.0011, 0.3335, 0.5969], ["Si", 0.1672, 0.6667, 0.5531], ["Si", 0.3334, 0.0008, 0.5534], ["Si", 0.1677, 0.1678, 0.5537], ["Si", 0.3338, 0.5004, 0.5541], ["Si", 0.5001, 0.8333, 0.5539], ["Si", 0.4998, 0.3334, 0.5537], ["Si", 0.667, 0.6671, 0.5538], ["Si", 0.8329, 0.0006, 0.5546], ["Si", 0.6675, 0.1671, 0.5538], ["Si", 0.8326, 0.5009, 0.554], ["Si", 0.9998, 0.8334, 0.5535], ["Si", 0.9998, 0.3324, 0.5543], ["C", 0.1667, 0.5, 0.5398], ["C", 0.3333, 0.8333, 0.5398], ["C", 0.1667, 1.0, 0.5398], ["C", 0.3333, 0.3333, 0.5398], ["C", 0.5, 0.6667, 0.5398], ["C", 0.5, 0.1667, 0.5398], ["C", 0.6667, 0.5, 0.5398], ["C", 0.8333, 0.8333, 0.5398], ["C", 0.6667, 1.0, 0.5398], ["C", 0.8333, 0.3333, 0.5398], ["C", 0.0, 0.6667, 0.5398], ["C", 0.0, 0.1667, 0.5398], ["Si", 0.1667, 0.5, 0.4976], ["Si", 0.3333, 0.8333, 0.4976], ["Si", 0.1667, 1.0, 0.4976], ["Si", 0.3333, 0.3333, 0.4976], ["Si", 0.5, 0.6667, 0.4976], ["Si", 0.5, 0.1667, 0.4976], ["Si", 0.6667, 0.5, 0.4976], ["Si", 0.8333, 0.8333, 0.4976], ["Si", 0.6667, 1.0, 0.4976], ["Si", 0.8333, 0.3333, 0.4976], ["Si", 0.0, 0.6667, 0.4976], ["Si", 0.0, 0.1667, 0.4976], ["C", 0.1667, 0.6667, 0.4836], ["C", 0.3333, 0.0, 0.4836], ["C", 0.1667, 0.1667, 0.4836], ["C", 0.3333, 0.5, 0.4836], ["C", 0.5, 0.8333, 0.4836], ["C", 0.5, 0.3333, 0.4836], ["C", 0.6667, 0.6667, 0.4836], ["C", 0.8333, 0.0, 0.4836], ["C", 0.6667, 0.1667, 0.4836], ["C", 0.8333, 0.5, 0.4836], ["C", 0.0, 0.8333, 0.4836], ["C", 0.0, 0.3333, 0.4836], ["Si", 0.1667, 0.6667, 0.4416], ["Si", 0.3333, 0.0, 0.4416], ["Si", 0.1667, 0.1667, 0.4416], ["Si", 0.3333, 0.5, 0.4416], ["Si", 0.5, 0.8333, 0.4416], ["Si", 0.5, 0.3333, 0.4416], ["Si", 0.6667, 0.6667, 0.4416], ["Si", 0.8333, 0.0, 0.4416], ["Si", 0.6667, 0.1667, 0.4416], ["Si", 0.8333, 0.5, 0.4416], ["Si", 0.0, 0.8333, 0.4416], ["Si", 0.0, 0.3333, 0.4416], ["C", 1.0, 0.5, 0.4277], ["C", 0.1667, 0.8333, 0.4277], ["C", 0.0, 0.0, 0.4277], ["C", 0.1667, 0.3333, 0.4277], ["C", 0.3333, 0.6667, 0.4277], ["C", 0.3333, 0.1667, 0.4277], ["C", 0.5, 0.5, 0.4277], ["C", 0.6667, 0.8333, 0.4277], ["C", 0.5, 1.0, 0.4277], ["C", 0.6667, 0.3333, 0.4277], ["C", 0.8333, 0.6667, 0.4277], ["C", 0.8333, 0.1667, 0.4277], ["Si", 1.0, 0.5, 0.3856], ["Si", 0.1667, 0.8333, 0.3856], ["Si", 0.0, 0.0, 0.3856], ["Si", 0.1667, 0.3333, 0.3856], ["Si", 0.3333, 0.6667, 0.3856], ["Si", 0.3333, 0.1667, 0.3856], ["Si", 0.5, 0.5, 0.3856], ["Si", 0.6667, 0.8333, 0.3856], ["Si", 0.5, 1.0, 0.3856], ["Si", 0.6667, 0.3333, 0.3856], ["Si", 0.8333, 0.6667, 0.3856], ["Si", 0.8333, 0.1667, 0.3856], ["C", 0.1667, 0.6667, 0.3716], ["C", 0.3333, 0.0, 0.3716], ["C", 0.1667, 0.1667, 0.3716], ["C", 0.3333, 0.5, 0.3716], ["C", 0.5, 0.8333, 0.3716], ["C", 0.5, 0.3333, 0.3716], ["C", 0.6667, 0.6667, 0.3716], ["C", 0.8333, 0.0, 0.3716], ["C", 0.6667, 0.1667, 0.3716], ["C", 0.8333, 0.5, 0.3716], ["C", 0.0, 0.8333, 0.3716], ["C", 0.0, 0.3333, 0.3716], ["H", 0.1667, 0.6667, 0.3478], ["H", 0.3333, 0.0, 0.3478], ["H", 0.1667, 0.1667, 0.3478], ["H", 0.3333, 0.5, 0.3478], ["H", 0.5, 0.8333, 0.3478], ["H", 0.5, 0.3333, 0.3478], ["H", 0.6667, 0.6667, 0.3478], ["H", 0.8333, 0.0, 0.3478], ["H", 0.6667, 0.1667, 0.3478], ["H", 0.8333, 0.5, 0.3478], ["H", 0.0, 0.8333, 0.3478], ["H", 0.0, 0.3333, 0.3478], ["Si", 0.0032, 0.5045, 0.0008], ["Si", 0.1672, 0.8355, 0.001], ["Si", 0.0023, 0.0036, 0.0002], ["Si", 0.1654, 0.332, 0.9996], ["Si", 0.3311, 0.667, 0.998], ["Si", 0.3281, 0.1619, 0.9997], ["Si", 0.4986, 0.5029, 0.0013], ["Si", 0.6699, 0.8425, 0.0006], ["Si", 0.4995, 0.0026, 0.0008], ["Si", 0.6665, 0.3331, 0.0009], ["Si", 0.831, 0.6683, 0.9986], ["Si", 0.8346, 0.168, 0.0014], ["C", 0.1673, 0.6685, 0.0142], ["C", 0.3327, 0.0006, 0.015], ["C", 0.1677, 0.1696, 0.0144], ["C", 0.3303, 0.5003, 0.0131], ["C", 0.498, 0.8332, 0.0137], ["C", 0.4988, 0.3328, 0.0134], ["C", 0.6673, 0.671, 0.0136], ["C", 0.8364, 0.0043, 0.015], ["C", 0.6682, 0.1689, 0.0143], ["C", 0.8333, 0.5019, 0.013], ["C", 0.998, 0.8331, 0.0132], ["C", 0.0009, 0.3359, 0.014], ["Si", 0.1673, 0.6672, 0.0561], ["Si", 0.333, 0.9999, 0.0564], ["Si", 0.167, 0.1674, 0.0562], ["Si", 0.3326, 0.5002, 0.0557], ["Si", 0.499, 0.8327, 0.0558], ["Si", 0.4996, 0.3328, 0.056], ["Si", 0.6671, 0.6678, 0.0559], ["Si", 0.8339, 0.0007, 0.0565], ["Si", 0.6669, 0.167, 0.0564], ["Si", 0.8334, 0.5006, 0.0559], ["Si", 0.9992, 0.833, 0.0558], ["Si", 0.0004, 0.3337, 0.0562], ["C", 0.1667, 0.5, 0.0699], ["C", 0.3333, 0.8333, 0.0699], ["C", 0.1667, 1.0, 0.0699], ["C", 0.3333, 0.3333, 0.0699], ["C", 0.5, 0.6667, 0.0699], ["C", 0.5, 0.1667, 0.0699], ["C", 0.6667, 0.5, 0.0699], ["C", 0.8333, 0.8333, 0.0699], ["C", 0.6667, 1.0, 0.0699], ["C", 0.8333, 0.3333, 0.0699], ["C", 0.0, 0.6667, 0.0699], ["C", 0.0, 0.1667, 0.0699], ["Si", 0.1667, 0.5, 0.112], ["Si", 0.3333, 0.8333, 0.112], ["Si", 0.1667, 1.0, 0.112], ["Si", 0.3333, 0.3333, 0.112], ["Si", 0.5, 0.6667, 0.112], ["Si", 0.5, 0.1667, 0.112], ["Si", 0.6667, 0.5, 0.112], ["Si", 0.8333, 0.8333, 0.112], ["Si", 0.6667, 1.0, 0.112], ["Si", 0.8333, 0.3333, 0.112], ["Si", 0.0, 0.6667, 0.112], ["Si", 0.0, 0.1667, 0.112], ["C", 0.1667, 0.6667, 0.1261], ["C", 0.3333, 0.0, 0.1261], ["C", 0.1667, 0.1667, 0.1261], ["C", 0.3333, 0.5, 0.1261], ["C", 0.5, 0.8333, 0.1261], ["C", 0.5, 0.3333, 0.1261], ["C", 0.6667, 0.6667, 0.1261], ["C", 0.8333, 0.0, 0.1261], ["C", 0.6667, 0.1667, 0.1261], ["C", 0.8333, 0.5, 0.1261], ["C", 0.0, 0.8333, 0.1261], ["C", 0.0, 0.3333, 0.1261], ["Si", 0.1667, 0.6667, 0.1681], ["Si", 0.3333, 0.0, 0.1681], ["Si", 0.1667, 0.1667, 0.1681], ["Si", 0.3333, 0.5, 0.1681], ["Si", 0.5, 0.8333, 0.1681], ["Si", 0.5, 0.3333, 0.1681], ["Si", 0.6667, 0.6667, 0.1681], ["Si", 0.8333, 0.0, 0.1681], ["Si", 0.6667, 0.1667, 0.1681], ["Si", 0.8333, 0.5, 0.1681], ["Si", 0.0, 0.8333, 0.1681], ["Si", 0.0, 0.3333, 0.1681], ["C", 1.0, 0.5, 0.1819], ["C", 0.1667, 0.8333, 0.1819], ["C", 0.0, 0.0, 0.1819], ["C", 0.1667, 0.3333, 0.1819], ["C", 0.3333, 0.6667, 0.1819], ["C", 0.3333, 0.1667, 0.1819], ["C", 0.5, 0.5, 0.1819], ["C", 0.6667, 0.8333, 0.1819], ["C", 0.5, 1.0, 0.1819], ["C", 0.6667, 0.3333, 0.1819], ["C", 0.8333, 0.6667, 0.1819], ["C", 0.8333, 0.1667, 0.1819], ["Si", 1.0, 0.5, 0.2241], ["Si", 0.1667, 0.8333, 0.2241], ["Si", 0.0, 0.0, 0.2241], ["Si", 0.1667, 0.3333, 0.2241], ["Si", 0.3333, 0.6667, 0.2241], ["Si", 0.3333, 0.1667, 0.2241], ["Si", 0.5, 0.5, 0.2241], ["Si", 0.6667, 0.8333, 0.2241], ["Si", 0.5, 1.0, 0.2241], ["Si", 0.6667, 0.3333, 0.2241], ["Si", 0.8333, 0.6667, 0.2241], ["Si", 0.8333, 0.1667, 0.2241], ["C", 0.1667, 0.6667, 0.2381], ["C", 0.3333, 0.0, 0.2381], ["C", 0.1667, 0.1667, 0.2381], ["C", 0.3333, 0.5, 0.2381], ["C", 0.5, 0.8333, 0.2381], ["C", 0.5, 0.3333, 0.2381], ["C", 0.6667, 0.6667, 0.2381], ["C", 0.8333, 0.0, 0.2381], ["C", 0.6667, 0.1667, 0.2381], ["C", 0.8333, 0.5, 0.2381], ["C", 0.0, 0.8333, 0.2381], ["C", 0.0, 0.3333, 0.2381], ["H", 0.1667, 0.6667, 0.2619], ["H", 0.3333, 0.0, 0.2619], ["H", 0.1667, 0.1667, 0.2619], ["H", 0.3333, 0.5, 0.2619], ["H", 0.5, 0.8333, 0.2619], ["H", 0.5, 0.3333, 0.2619], ["H", 0.6667, 0.6667, 0.2619], ["H", 0.8333, 0.0, 0.2619], ["H", 0.6667, 0.1667, 0.2619], ["H", 0.8333, 0.5, 0.2619], ["H", 0.0, 0.8333, 0.2619], ["H", 0.0, 0.3333, 0.2619], ["Al", 0.8511, 0.2442, 0.8872], ["N", 0.8284, 0.1846, 0.6521], ["N", 0.3427, 0.1693, 0.6489], ["Al", 0.1455, 0.6511, 0.6677], ["Al", 0.4434, 0.284, 0.9002], ["Al", 0.0936, 0.7319, 0.769], ["La", 0.3723, 0.5187, 0.919], ["O", 0.0366, 0.7081, 0.6888], ["O", 0.8038, 0.3826, 0.8791], ["N", 0.1771, 0.543, 0.6982], ["Al", 0.3493, 0.2935, 0.8404], ["N", 0.4086, 0.6704, 0.875], ["O", 0.5801, 0.4638, 0.9132], ["O", 0.5425, 0.8835, 0.8141], ["La", 0.7525, 0.1164, 0.704], ["O", 0.1723, 0.8341, 0.9643], ["O", 0.6966, 0.4028, 0.8146], ["Al", 0.63, 0.9522, 0.7793], ["O", 0.0011, 0.7962, 0.741], ["N", 0.493, 0.2966, 0.8617], ["Al", 0.9455, 0.2311, 0.7743], ["Al", 0.1991, 0.9335, 0.8277], ["O", 0.0316, 0.0142, 0.6444], ["Al", 0.8984, 0.7075, 0.8285], ["O", 0.597, 0.8703, 0.9163], ["O", 0.1047, 0.9936, 0.6911], ["Al", 0.608, 0.1719, 0.9397], ["Al", 0.169, 0.6965, 0.9406], ["O", 0.7205, 0.1414, 0.9144], ["N", 0.0756, 0.5116, 0.851], ["Al", 0.124, 0.1231, 0.9344], ["O", 0.5304, 0.1835, 0.7028], ["La", 0.7922, 0.7865, 0.7593], ["Al", 0.7678, 0.0076, 0.9342], ["O", 0.1591, 0.8195, 0.6443], ["Al", 0.4944, 0.8381, 0.6606], ["O", 0.6845, 0.5031, 0.765], ["O", 0.939, 0.068, 0.9162], ["O", 0.6408, 0.8128, 0.6478], ["O", 0.7806, 0.8729, 0.8659], ["O", 0.8086, 0.7864, 0.8096], ["Al", 0.6857, 0.4088, 0.8543], ["Al", 0.8411, 0.4759, 0.7811], ["O", 0.2931, 0.941, 0.7314], ["O", 0.7392, 0.625, 0.7073], ["O", 0.8777, 0.1986, 0.8516], ["O", 0.8212, 0.0418, 0.7835], ["Al", 0.9087, 0.6277, 0.7167], ["O", 0.0192, 0.5052, 0.9635], ["N", 0.1342, 0.1022, 0.7514], ["O", 0.3334, 0.592, 0.8148], ["N", 0.4444, 0.2115, 0.7662], ["O", 0.5054, 0.503, 0.965], ["Al", 0.3037, 0.9979, 0.9383], ["Al", 0.2556, 0.5328, 0.8525], ["O", 0.8482, 0.3835, 0.6982], ["Al", 0.5542, 0.3667, 0.7895], ["O", 0.5918, 0.0451, 0.7519], ["O", 0.3049, 0.136, 0.964], ["O", 0.999, 0.5098, 0.6446], ["Al", 0.0114, 0.4399, 0.721], ["Al", 0.6569, 0.6542, 0.6684], ["La", 0.5084, 0.4122, 0.7206], ["O", 0.2811, 0.2719, 0.9152], ["O", 0.3272, 0.8512, 0.92], ["Al", 0.2926, 0.488, 0.6754], ["O", 0.17, 0.9111, 0.7891], ["Al", 0.6517, 0.4945, 0.9484], ["N", 0.3239, 0.6706, 0.6492], ["Al", 0.2546, 0.1028, 0.7796], ["Al", 0.1833, 0.1613, 0.6672], ["O", 0.521, 0.5083, 0.6461], ["Al", 0.9956, 0.5164, 0.8855], ["Al", 0.1603, 0.2686, 0.7338], ["O", 0.7797, 0.6049, 0.8574], ["O", 0.3031, 0.8572, 0.837], ["La", 0.3777, 0.7204, 0.73], ["O", 0.6618, 0.3211, 0.6468], ["O", 0.4985, 0.0039, 0.6461], ["O", 0.4261, 0.4065, 0.8074], ["O", 0.2403, 0.1197, 0.8224], ["N", 0.503, 0.0141, 0.9632], ["O", 0.6787, 0.8743, 0.965], ["O", 0.0037, 0.3729, 0.9096], ["Al", 0.9831, 0.3554, 0.8264], ["O", 0.1511, 0.9843, 0.917], ["O", 0.478, 0.5911, 0.6942], ["Al", 0.3507, 0.7679, 0.8091], ["O", 0.3069, 0.4326, 0.7529], ["O", 0.9614, 0.6444, 0.7998], ["O", 0.1465, 0.3235, 0.9619], ["O", 0.8105, 0.6466, 0.9617], ["N", 0.0919, 0.2952, 0.8033], ["O", 0.8434, 0.1808, 0.9637], ["Al", 0.0199, 0.8427, 0.6643], ["Al", 0.1426, 0.9673, 0.7271], ["N", 0.8347, 0.7094, 0.6491], ["O", 0.8737, 0.3334, 0.7933], ["La", 0.9461, 0.0388, 0.8306], ["O", 0.1897, 0.3346, 0.6473], ["O", 0.5396, 0.8937, 0.6969], ["N", 0.9674, 0.5471, 0.7472], ["O", 0.5823, 0.7849, 0.7612], ["O", 0.0373, 0.8587, 0.8483], ["O", 0.4627, 0.1447, 0.9169], ["La", 0.5935, 0.6799, 0.8421], ["Al", 0.2771, 0.4305, 0.7918], ["O", 0.0086, 0.0134, 0.9648], ["Al", 0.4713, 0.8462, 0.9446], ["Al", 0.9983, 0.34, 0.948], ["Al", 0.495, 0.1624, 0.6638], ["O", 0.2511, 0.3004, 0.698], ["O", 0.2665, 0.3755, 0.859], ["La", 0.4815, 0.9154, 0.8762], ["La", 0.9259, 0.821, 0.8998], ["Al", 0.8416, 0.3585, 0.66], ["N", 0.9836, 0.2639, 0.7347], ["Al", 0.4633, 0.0909, 0.7391], ["N", 0.3247, 0.6703, 0.9592], ["O", 0.0404, 0.6546, 0.9109], ["O", 0.6644, 0.3366, 0.9621], ["O", 0.2594, 0.7301, 0.7753]]}, "structure_after_r2scan": {"lattice_angstrom": [[9.228, 5.328, 0.0], [-9.228, 5.328, 0.0], [0.0, 0.0, 44.949]], "sites_fractional": [["Si", 0.0013, 0.5007, 0.6074], ["Si", 0.1673, 0.8311, 0.6079], ["Si", 0.0052, 0.002, 0.6089], ["Si", 0.1717, 0.3332, 0.6103], ["Si", 0.3308, 0.6631, 0.6102], ["Si", 0.3355, 0.1659, 0.6107], ["Si", 0.5042, 0.4992, 0.6094], ["Si", 0.667, 0.8284, 0.6102], ["Si", 0.5002, 0.0004, 0.6078], ["Si", 0.6649, 0.3321, 0.6088], ["Si", 0.8336, 0.6744, 0.612], ["Si", 0.8335, 0.1664, 0.614], ["C", 0.1677, 0.6652, 0.5946], ["C", 0.3339, 0.999, 0.5952], ["C", 0.1702, 0.1684, 0.5954], ["C", 0.3359, 0.5, 0.5961], ["C", 0.5006, 0.8324, 0.5964], ["C", 0.5005, 0.3319, 0.5954], ["C", 0.6673, 0.6663, 0.5951], ["C", 0.8336, 0.9995, 0.598], ["C", 0.6683, 0.1666, 0.5959], ["C", 0.8325, 0.5016, 0.5967], ["C", 0.0017, 0.8339, 0.5952], ["C", 0.0016, 0.3315, 0.5969], ["Si", 0.167, 0.6662, 0.5531], ["Si", 0.3332, 0.0002, 0.5535], ["Si", 0.1678, 0.1672, 0.5538], ["Si", 0.3336, 0.5, 0.554], ["Si", 0.5, 0.8327, 0.5539], ["Si", 0.4999, 0.3329, 0.5537], ["Si", 0.6671, 0.6668, 0.5537], ["Si", 0.8331, 0.0002, 0.5547], ["Si", 0.6675, 0.1667, 0.5539], ["Si", 0.8325, 0.5006, 0.5541], ["Si", 0.9997, 0.833, 0.5537], ["Si", 1.0, 0.332, 0.5543], ["C", 0.1667, 0.5, 0.5398], ["C", 0.3333, 0.8333, 0.5398], ["C", 0.1667, 1.0, 0.5398], ["C", 0.3333, 0.3333, 0.5398], ["C", 0.5, 0.6667, 0.5398], ["C", 0.5, 0.1667, 0.5398], ["C", 0.6667, 0.5, 0.5398], ["C", 0.8333, 0.8333, 0.5398], ["C", 0.6667, 1.0, 0.5398], ["C", 0.8333, 0.3333, 0.5398], ["C", 0.0, 0.6667, 0.5398], ["C", 0.0, 0.1667, 0.5398], ["Si", 0.1667, 0.5, 0.4976], ["Si", 0.3333, 0.8333, 0.4976], ["Si", 0.1667, 1.0, 0.4976], ["Si", 0.3333, 0.3333, 0.4976], ["Si", 0.5, 0.6667, 0.4976], ["Si", 0.5, 0.1667, 0.4976], ["Si", 0.6667, 0.5, 0.4976], ["Si", 0.8333, 0.8333, 0.4976], ["Si", 0.6667, 1.0, 0.4976], ["Si", 0.8333, 0.3333, 0.4976], ["Si", 0.0, 0.6667, 0.4976], ["Si", 0.0, 0.1667, 0.4976], ["C", 0.1667, 0.6667, 0.4836], ["C", 0.3333, 0.0, 0.4836], ["C", 0.1667, 0.1667, 0.4836], ["C", 0.3333, 0.5, 0.4836], ["C", 0.5, 0.8333, 0.4836], ["C", 0.5, 0.3333, 0.4836], ["C", 0.6667, 0.6667, 0.4836], ["C", 0.8333, 0.0, 0.4836], ["C", 0.6667, 0.1667, 0.4836], ["C", 0.8333, 0.5, 0.4836], ["C", 0.0, 0.8333, 0.4836], ["C", 0.0, 0.3333, 0.4836], ["Si", 0.1667, 0.6667, 0.4416], ["Si", 0.3333, 0.0, 0.4416], ["Si", 0.1667, 0.1667, 0.4416], ["Si", 0.3333, 0.5, 0.4416], ["Si", 0.5, 0.8333, 0.4416], ["Si", 0.5, 0.3333, 0.4416], ["Si", 0.6667, 0.6667, 0.4416], ["Si", 0.8333, 0.0, 0.4416], ["Si", 0.6667, 0.1667, 0.4416], ["Si", 0.8333, 0.5, 0.4416], ["Si", 0.0, 0.8333, 0.4416], ["Si", 0.0, 0.3333, 0.4416], ["C", 1.0, 0.5, 0.4277], ["C", 0.1667, 0.8333, 0.4277], ["C", 0.0, 0.0, 0.4277], ["C", 0.1667, 0.3333, 0.4277], ["C", 0.3333, 0.6667, 0.4277], ["C", 0.3333, 0.1667, 0.4277], ["C", 0.5, 0.5, 0.4277], ["C", 0.6667, 0.8333, 0.4277], ["C", 0.5, 1.0, 0.4277], ["C", 0.6667, 0.3333, 0.4277], ["C", 0.8333, 0.6667, 0.4277], ["C", 0.8333, 0.1667, 0.4277], ["Si", 1.0, 0.5, 0.3856], ["Si", 0.1667, 0.8333, 0.3856], ["Si", 0.0, 0.0, 0.3856], ["Si", 0.1667, 0.3333, 0.3856], ["Si", 0.3333, 0.6667, 0.3856], ["Si", 0.3333, 0.1667, 0.3856], ["Si", 0.5, 0.5, 0.3856], ["Si", 0.6667, 0.8333, 0.3856], ["Si", 0.5, 1.0, 0.3856], ["Si", 0.6667, 0.3333, 0.3856], ["Si", 0.8333, 0.6667, 0.3856], ["Si", 0.8333, 0.1667, 0.3856], ["C", 0.1667, 0.6667, 0.3716], ["C", 0.3333, 0.0, 0.3716], ["C", 0.1667, 0.1667, 0.3716], ["C", 0.3333, 0.5, 0.3716], ["C", 0.5, 0.8333, 0.3716], ["C", 0.5, 0.3333, 0.3716], ["C", 0.6667, 0.6667, 0.3716], ["C", 0.8333, 0.0, 0.3716], ["C", 0.6667, 0.1667, 0.3716], ["C", 0.8333, 0.5, 0.3716], ["C", 0.0, 0.8333, 0.3716], ["C", 0.0, 0.3333, 0.3716], ["H", 0.1667, 0.6667, 0.3478], ["H", 0.3333, 0.0, 0.3478], ["H", 0.1667, 0.1667, 0.3478], ["H", 0.3333, 0.5, 0.3478], ["H", 0.5, 0.8333, 0.3478], ["H", 0.5, 0.3333, 0.3478], ["H", 0.6667, 0.6667, 0.3478], ["H", 0.8333, 0.0, 0.3478], ["H", 0.6667, 0.1667, 0.3478], ["H", 0.8333, 0.5, 0.3478], ["H", 0.0, 0.8333, 0.3478], ["H", 0.0, 0.3333, 0.3478], ["Si", 0.0017, 0.5025, 0.0008], ["Si", 0.1655, 0.8328, 0.0005], ["Si", 0.9993, 0.002, 0.9992], ["Si", 0.1653, 0.3307, 0.0], ["Si", 0.3302, 0.665, 0.9978], ["Si", 0.3253, 0.1592, 0.9994], ["Si", 0.4969, 0.5004, 0.001], ["Si", 0.668, 0.8405, 0.0009], ["Si", 0.4977, 0.0009, 0.0003], ["Si", 0.6648, 0.3315, 0.0006], ["Si", 0.829, 0.6658, 0.998], ["Si", 0.8339, 0.1667, 0.002], ["C", 0.1661, 0.667, 0.0141], ["C", 0.3309, 0.9985, 0.0147], ["C", 0.1653, 0.1667, 0.0142], ["C", 0.3302, 0.4991, 0.0133], ["C", 0.4967, 0.8321, 0.0137], ["C", 0.4969, 0.3305, 0.0131], ["C", 0.6658, 0.6691, 0.0134], ["C", 0.8351, 0.0022, 0.015], ["C", 0.6666, 0.1674, 0.0141], ["C", 0.832, 0.5002, 0.0129], ["C", 0.9967, 0.8319, 0.0124], ["C", 0.0004, 0.3349, 0.0143], ["Si", 0.1672, 0.667, 0.056], ["Si", 0.3327, 0.9994, 0.0561], ["Si", 0.1665, 0.1667, 0.056], ["Si", 0.3326, 0.5, 0.0557], ["Si", 0.4985, 0.8324, 0.0557], ["Si", 0.499, 0.3321, 0.0557], ["Si", 0.667, 0.6676, 0.0557], ["Si", 0.834, 0.0004, 0.0564], ["Si", 0.6665, 0.1668, 0.0563], ["Si", 0.8332, 0.5003, 0.0557], ["Si", 0.9989, 0.8328, 0.0553], ["Si", 0.0004, 0.3336, 0.0563], ["C", 0.1667, 0.5, 0.0699], ["C", 0.3333, 0.8333, 0.0699], ["C", 0.1667, 1.0, 0.0699], ["C", 0.3333, 0.3333, 0.0699], ["C", 0.5, 0.6667, 0.0699], ["C", 0.5, 0.1667, 0.0699], ["C", 0.6667, 0.5, 0.0699], ["C", 0.8333, 0.8333, 0.0699], ["C", 0.6667, 1.0, 0.0699], ["C", 0.8333, 0.3333, 0.0699], ["C", 0.0, 0.6667, 0.0699], ["C", 0.0, 0.1667, 0.0699], ["Si", 0.1667, 0.5, 0.112], ["Si", 0.3333, 0.8333, 0.112], ["Si", 0.1667, 1.0, 0.112], ["Si", 0.3333, 0.3333, 0.112], ["Si", 0.5, 0.6667, 0.112], ["Si", 0.5, 0.1667, 0.112], ["Si", 0.6667, 0.5, 0.112], ["Si", 0.8333, 0.8333, 0.112], ["Si", 0.6667, 1.0, 0.112], ["Si", 0.8333, 0.3333, 0.112], ["Si", 0.0, 0.6667, 0.112], ["Si", 0.0, 0.1667, 0.112], ["C", 0.1667, 0.6667, 0.1261], ["C", 0.3333, 0.0, 0.1261], ["C", 0.1667, 0.1667, 0.1261], ["C", 0.3333, 0.5, 0.1261], ["C", 0.5, 0.8333, 0.1261], ["C", 0.5, 0.3333, 0.1261], ["C", 0.6667, 0.6667, 0.1261], ["C", 0.8333, 0.0, 0.1261], ["C", 0.6667, 0.1667, 0.1261], ["C", 0.8333, 0.5, 0.1261], ["C", 0.0, 0.8333, 0.1261], ["C", 0.0, 0.3333, 0.1261], ["Si", 0.1667, 0.6667, 0.1681], ["Si", 0.3333, 0.0, 0.1681], ["Si", 0.1667, 0.1667, 0.1681], ["Si", 0.3333, 0.5, 0.1681], ["Si", 0.5, 0.8333, 0.1681], ["Si", 0.5, 0.3333, 0.1681], ["Si", 0.6667, 0.6667, 0.1681], ["Si", 0.8333, 0.0, 0.1681], ["Si", 0.6667, 0.1667, 0.1681], ["Si", 0.8333, 0.5, 0.1681], ["Si", 0.0, 0.8333, 0.1681], ["Si", 0.0, 0.3333, 0.1681], ["C", 1.0, 0.5, 0.1819], ["C", 0.1667, 0.8333, 0.1819], ["C", 0.0, 0.0, 0.1819], ["C", 0.1667, 0.3333, 0.1819], ["C", 0.3333, 0.6667, 0.1819], ["C", 0.3333, 0.1667, 0.1819], ["C", 0.5, 0.5, 0.1819], ["C", 0.6667, 0.8333, 0.1819], ["C", 0.5, 1.0, 0.1819], ["C", 0.6667, 0.3333, 0.1819], ["C", 0.8333, 0.6667, 0.1819], ["C", 0.8333, 0.1667, 0.1819], ["Si", 1.0, 0.5, 0.2241], ["Si", 0.1667, 0.8333, 0.2241], ["Si", 0.0, 0.0, 0.2241], ["Si", 0.1667, 0.3333, 0.2241], ["Si", 0.3333, 0.6667, 0.2241], ["Si", 0.3333, 0.1667, 0.2241], ["Si", 0.5, 0.5, 0.2241], ["Si", 0.6667, 0.8333, 0.2241], ["Si", 0.5, 1.0, 0.2241], ["Si", 0.6667, 0.3333, 0.2241], ["Si", 0.8333, 0.6667, 0.2241], ["Si", 0.8333, 0.1667, 0.2241], ["C", 0.1667, 0.6667, 0.2381], ["C", 0.3333, 0.0, 0.2381], ["C", 0.1667, 0.1667, 0.2381], ["C", 0.3333, 0.5, 0.2381], ["C", 0.5, 0.8333, 0.2381], ["C", 0.5, 0.3333, 0.2381], ["C", 0.6667, 0.6667, 0.2381], ["C", 0.8333, 0.0, 0.2381], ["C", 0.6667, 0.1667, 0.2381], ["C", 0.8333, 0.5, 0.2381], ["C", 0.0, 0.8333, 0.2381], ["C", 0.0, 0.3333, 0.2381], ["H", 0.1667, 0.6667, 0.2619], ["H", 0.3333, 0.0, 0.2619], ["H", 0.1667, 0.1667, 0.2619], ["H", 0.3333, 0.5, 0.2619], ["H", 0.5, 0.8333, 0.2619], ["H", 0.5, 0.3333, 0.2619], ["H", 0.6667, 0.6667, 0.2619], ["H", 0.8333, 0.0, 0.2619], ["H", 0.6667, 0.1667, 0.2619], ["H", 0.8333, 0.5, 0.2619], ["H", 0.0, 0.8333, 0.2619], ["H", 0.0, 0.3333, 0.2619], ["Al", 0.8799, 0.2151, 0.8911], ["N", 0.8282, 0.1815, 0.6522], ["N", 0.3445, 0.1629, 0.6486], ["Al", 0.1462, 0.6423, 0.6679], ["Al", 0.4454, 0.2813, 0.8994], ["Al", 0.094, 0.7153, 0.7692], ["La", 0.3603, 0.5077, 0.9194], ["O", 0.0354, 0.696, 0.6889], ["O", 0.8161, 0.3528, 0.878], ["N", 0.1802, 0.5327, 0.6979], ["Al", 0.3596, 0.2797, 0.8397], ["N", 0.4134, 0.6647, 0.8757], ["O", 0.5783, 0.4644, 0.9122], ["O", 0.5502, 0.8773, 0.8121], ["La", 0.7596, 0.1015, 0.7033], ["O", 0.1701, 0.828, 0.9637], ["O", 0.7041, 0.3822, 0.8147], ["Al", 0.6421, 0.9437, 0.7781], ["O", 0.0006, 0.779, 0.7412], ["N", 0.5035, 0.2852, 0.8615], ["Al", 0.9564, 0.2154, 0.7751], ["Al", 0.2027, 0.9163, 0.8276], ["O", 0.0315, 0.0099, 0.6449], ["Al", 0.9009, 0.6845, 0.8297], ["O", 0.6017, 0.8722, 0.9164], ["O", 0.1056, 0.9815, 0.6912], ["Al", 0.6083, 0.1693, 0.9394], ["Al", 0.1712, 0.6914, 0.94], ["O", 0.7258, 0.142, 0.916], ["N", 0.0867, 0.4961, 0.8507], ["Al", 0.1237, 0.1184, 0.9337], ["O", 0.5317, 0.1741, 0.7026], ["La", 0.7833, 0.7446, 0.7608], ["Al", 0.7682, 0.0084, 0.9357], ["O", 0.1567, 0.8119, 0.6443], ["Al", 0.4931, 0.832, 0.6602], ["O", 0.6891, 0.4783, 0.7648], ["O", 0.9393, 0.0934, 0.915], ["O", 0.6393, 0.808, 0.6475], ["O", 0.7882, 0.8432, 0.8689], ["O", 0.7977, 0.7529, 0.8121], ["Al", 0.6975, 0.3819, 0.8547], ["Al", 0.8498, 0.4552, 0.782], ["O", 0.2979, 0.9251, 0.7305], ["O", 0.7364, 0.601, 0.7073], ["O", 0.8988, 0.1777, 0.8536], ["O", 0.8316, 0.0269, 0.784], ["Al", 0.9049, 0.5975, 0.716], ["O", 0.0181, 0.5015, 0.9637], ["N", 0.1463, 0.0917, 0.7504], ["O", 0.3466, 0.5817, 0.8144], ["N", 0.4481, 0.1904, 0.7668], ["O", 0.502, 0.498, 0.9647], ["Al", 0.3047, 0.994, 0.9383], ["Al", 0.2678, 0.527, 0.8519], ["O", 0.8561, 0.3894, 0.6989], ["Al", 0.561, 0.3442, 0.7897], ["O", 0.6054, 0.0405, 0.7509], ["O", 0.2964, 0.1288, 0.9638], ["O", 0.9984, 0.5037, 0.6446], ["Al", 0.019, 0.4276, 0.7217], ["Al", 0.6539, 0.641, 0.6687], ["La", 0.5052, 0.3936, 0.721], ["O", 0.279, 0.2637, 0.9143], ["O", 0.3269, 0.8469, 0.9194], ["Al", 0.2968, 0.4805, 0.6748], ["O", 0.1674, 0.8948, 0.7893], ["Al", 0.6468, 0.49, 0.9479], ["N", 0.3234, 0.6647, 0.6491], ["Al", 0.2581, 0.0867, 0.7796], ["Al", 0.1854, 0.1511, 0.6673], ["O", 0.5188, 0.5031, 0.6453], ["Al", 0.9989, 0.4963, 0.8846], ["Al", 0.1653, 0.2551, 0.7336], ["O", 0.7941, 0.5787, 0.8595], ["O", 0.3094, 0.8425, 0.8362], ["La", 0.3786, 0.7096, 0.7297], ["O", 0.6629, 0.3175, 0.6469], ["O", 0.4982, 0.9979, 0.6458], ["O", 0.4362, 0.391, 0.8067], ["O", 0.2467, 0.1036, 0.8231], ["N", 0.4979, 0.0104, 0.9626], ["O", 0.675, 0.8729, 0.9653], ["O", 0.0249, 0.3737, 0.9108], ["Al", 0.9945, 0.3342, 0.8278], ["O", 0.1473, 0.977, 0.9169], ["O", 0.4812, 0.5806, 0.694], ["Al", 0.3613, 0.7566, 0.8082], ["O", 0.312, 0.42, 0.7528], ["O", 0.963, 0.627, 0.8001], ["O", 0.1498, 0.3232, 0.9627], ["O", 0.8063, 0.6421, 0.9611], ["N", 0.1045, 0.2776, 0.804], ["O", 0.8455, 0.1794, 0.9647], ["Al", 0.0179, 0.8308, 0.6649], ["Al", 0.1438, 0.949, 0.727], ["N", 0.8327, 0.7043, 0.6492], ["O", 0.8857, 0.3158, 0.7947], ["La", 0.9458, 0.0108, 0.8302], ["O", 0.1923, 0.3303, 0.647], ["O", 0.5394, 0.8863, 0.6965], ["N", 0.974, 0.5321, 0.7481], ["O", 0.5965, 0.7817, 0.758], ["O", 0.041, 0.8399, 0.8482], ["O", 0.4618, 0.1434, 0.9173], ["La", 0.5943, 0.6423, 0.8474], ["Al", 0.2873, 0.4167, 0.792], ["O", 0.9987, 0.0124, 0.9634], ["Al", 0.4721, 0.8431, 0.9441], ["Al", 0.001, 0.3373, 0.949], ["Al", 0.4963, 0.1551, 0.6637], ["O", 0.2528, 0.2897, 0.6975], ["O", 0.3028, 0.384, 0.8592], ["La", 0.489, 0.9075, 0.8748], ["La", 0.9289, 0.7912, 0.9004], ["Al", 0.8416, 0.3547, 0.6608], ["N", 0.9881, 0.2498, 0.7349], ["Al", 0.4684, 0.0759, 0.7386], ["N", 0.325, 0.6675, 0.9591], ["O", 0.0433, 0.6395, 0.9098], ["O", 0.6611, 0.3338, 0.9618], ["O", 0.2629, 0.7173, 0.7753]]}, "definitions": "The barrier for holes is the channel's valence edge less the insulator's, and that for electrons is the insulator's conduction edge less the channel's. By our own rule, the glass's valence edge passes over one filled level for every 20 anions, which in oxides usually puts it 0.2 to 0.7 eV under the highest, and with nitrogen can put it further. Its conduction edge passes over up to as many empty levels that are spread over fewer than ten atoms.", "run_times": ["r²SCAN and HSE06 on the channel's crystal (8 atoms): 8 s on 16 vCPUs (Intel Xeon).", "melt, quench and vibrations of the glass with PET-MAD, 6 runs (118 atoms): 2,097 to 2,229 s each on 4 vCPUs (AMD EPYC).", "r²SCAN relaxation of the glass in the DFT code, 6 runs (118 atoms): 132 to 334 s each on 16 vCPUs (Intel Xeon).", "levels of the glass in the DFT code, once with HSE06 and twice with dielectric-dependent PBE0, 6 runs (118 atoms): 230 to 458 s each on 16 vCPUs (AMD EPYC, Intel Xeon).", "melt and quench of the insulator on the channel with PET-MAD, 10 runs (290 atoms): 1,246 to 1,820 s each on 16 vCPUs (AMD EPYC).", "r²SCAN relaxation of the stack in the DFT code, 10 runs (386 atoms): 142 to 426 s each on 16 vCPUs (AMD EPYC, Intel Xeon)."]}